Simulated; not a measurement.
{"formula": "NaReCl6", "space_group": "C2/m", "property": "band gap", "method": {"name": "HSE06, without phonons or spin–orbit coupling", "program": "dft", "known_error": "In our one test on a magnet of a 4d or 5d metal HSE06's gap was about 2 eV wider than the measured one, and in 44 magnetic insulators of 3d metals it missed by 0.7 eV on average."}, "notes": ["Whether the gap is direct is judged in the zone of the magnetic cell, which is twice as large as the crystal's primitive cell and folds its bands.", "Spin–orbit coupling, which is left out, may change this gap.", "The remaining notes are on the crystal's structure and ground state.", "The magnetic orders were compared without spin–orbit coupling, which is strong on Re, and can change which is lowest.", "r²SCAN+rVV10 can choose the wrong magnetic order, or give one to a crystal that really has none."], "caution": "The crystal's structure or ground state is in some doubt; see the notes after the results.", "values": {"band_gap_eV": 1.08, "gap_type": "indirect, but nearly direct", "least_direct_gap_eV": 1.09, "band_gap_with_spin_orbit_eV": null}, "structure": {"cell": {"a": 6.546, "b": 10.33, "c": 6.16, "beta": 106.88}, "sites": [["Na", "2a", 0, 0, 0], ["Re", "2d", 0, 0.5, 0.5], ["Cl", "4i", 0.2645, 0, 0.7122], ["Cl", "8j", 0.1989, 0.3391, 0.7326]], "relaxed_in": "r²SCAN+rVV10", "starting_structure": "a calculated one from the Alexandria database"}, "ground_state": {"method": "r²SCAN+rVV10", "program": "dft", "energy_above_hull_meV_per_atom": 34, "band_gap_eV": 0.17, "band_gap_with_spin_orbit_eV": 0.2, "magnetic_order": "antiferromagnetic", "kind_of_order_is_decided_in_this_method": false}, "notes_on_the_results": {"notes": ["HSE06 with spin–orbit coupling isn't set up here for magnets. The change that the coupling makes in r²SCAN+rVV10 would leave a gap of 1.11 eV, but what it does to this partly filled shell there needn't hold in HSE06.", "The remaining notes are on the crystal's structure and ground state.", "The magnetic order is undecided, since the lowest states are too close to rank with confidence.", "In its magnetic order, a distortion strains the crystal by up to 1.1% and shifts atoms by up to 0.03 Å, which is averaged out in the structure that is given."]}, "run_times": {"this_property": ["HSE06 single point with band energies (16 atoms, 24 k-points, bands at 8 k-points, spin-polarised): 2.0 min on 16 vCPUs (Intel Xeon)."]}}